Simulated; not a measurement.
{"formula": "Cs2CaPuCl6", "space_group": "Fm-3m", "property": "relaxed structure and formation energy", "method": {"name": "r²SCAN+U (U = 1 eV on Pu)", "program": "dft", "known_error": "On 18 oxides and halides of Np and Pu in our tests, each left out of the fit of its elements' energies, it missed measured formation enthalpies by 0.04 eV per atom on average, but, partly against estimated enthalpies, it put some halides 0.05 to 0.27 too low."}, "notes": ["A learned potential took the relaxation's first steps, and DFT finished it. No distortion of lower symmetry was looked for, except any that an order of spins or orbitals brings, so the crystal may be unstable against one.", "The values with spin–orbit coupling rest on a further run, with no atom moved and the spins started along c. All the others leave it out.", "The hull is built from a list of measured and predicted phases of these elements, in the same method. Most of those were relaxed by a learned potential and then loosely by DFT, which in a few left the potential's cell as it was.", "The energies of the metals with a U, and of O₂, F₂ and Cl₂, each have a shift that is fitted to measured formation enthalpies.", "The density takes Pu's mass number as 244.", "The formation energy is relative to bcc Cs, fcc Ca, Pu's fitted energy and Cl₂'s fitted energy.", "Our list of phases has no other structure of this formula, so none was compared.", "In our tests, r²SCAN+U put plutonium's dihalides, Pu₂Cl₅ and Pu₂Br₅ 40 to 110 meV per atom below mixtures of the metal and the trihalide. That is doubtful, since a study of the phase diagram of Pu and PuCl₃ found no lower chloride (Los Alamos report LADC-5728).", "The moments on plutonium are the spins alone, without the orbital moment, which opposes the spin and is usually as large or larger. The real moments on plutonium, and their order, may be quite different, or they may vanish. With five 5f electrons plutonium's real moment is about 1 μB at most, and with six it is zero, so a larger spin here doesn't mean a larger real moment.", "Plutonium has no stable isotope, so this crystal is radioactive.", "Its two gaps alone don't show whether spin–orbit coupling has inverted the bands.", "The formation energy isn't corrected for spin–orbit coupling.", "In our tests on NpO₂ and PuO₂, the gap in r²SCAN+U was 0.9 to 1.4 eV too narrow (against the measured gaps in McCleskey et al., J. Appl. Phys. 113, 013515, 2013).", "With spin–orbit coupling a gap in r²SCAN+U is usually too narrow, unless the bands are inverted, so it needn't be nearer the real one than the gap without.", "r²SCAN+U can choose the wrong magnetic order, or give one to a crystal that really has none."], "caution": "Some of these results are doubtful; see the notes after them.", "values": {"formation_energy_eV_per_atom": -2.442, "energy_above_hull_meV_per_atom": 6, "band_gap_eV": 0.86, "gap_is_direct": true, "least_direct_gap_eV": 0.86, "density_g_per_cm3": 3.74, "volume_Å3_per_atom": 33.9, "magnetic_order": "ferromagnetic", "kind_of_order_is_decided_in_this_method": false, "net_moment_μB_per_formula_unit": 6.0, "band_gap_with_spin_orbit_eV": 0.51, "dimensions_of_bonding": 3, "is_polar": false, "nearest_neighbours_Å": {"Ca–Cl": 2.7, "Pu–Cl": 2.83, "Cs–Cl": 3.91}, "neighbours": {"Cs": "12 Cl at 3.91 Å [CsCl₁₂ cuboctahedron]", "Ca": "6 Cl at 2.70 Å [CaCl₆ octahedron]", "Pu": "6 Cl at 2.83 Å [PuCl₆ octahedron]", "Cl": "1 Ca at 2.70 Å, 1 Pu at 2.83 Å and 4 Cs at 3.91 Å"}, "lowest_mixture_of_other_formulas": [{"formula": "CsCaCl3", "space_group": "Pm-3m", "share_of_atoms": 0.5, "formation_energy_eV_per_atom": -2.609, "structure_is_from": "the Materials Project"}, {"formula": "Cs3Pu4Cl12", "space_group": "Im-3", "share_of_atoms": 0.317, "formation_energy_eV_per_atom": -2.348, "structure_is_from": "Alexandria"}, {"formula": "Cs3PuCl6", "space_group": "C2/c", "share_of_atoms": 0.167, "formation_energy_eV_per_atom": -2.399, "structure_is_by_analogy": true}, {"formula": "Pu", "share_of_atoms": 0.017}], "energy_above_that_mixture_meV_per_atom": 6}, "structure": {"cell": {"a": 11.068}, "sites": [["Cs", "8c", 0.25, 0.25, 0.25], ["Ca", "4a", 0, 0, 0], ["Pu", "4b", 0.5, 0.5, 0.5], ["Cl", "24e", 0.244, 0, 0]], "relaxed_in": "r²SCAN+U (U = 1 eV on Pu)", "before_relaxation": {"source": "a calculated one from the Alexandria database", "space_group": "Fm-3m", "cell": {"a": 11.118}, "sites": [["Cs", "8c", 0.25, 0.25, 0.25], ["Ca", "4a", 0, 0, 0], ["Pu", "4b", 0.5, 0.5, 0.5], ["Cl", "24e", 0.2458, 0, 0]]}}, "notes_on_the_results": {"notes": ["Through its 6 Cl, Ca shares corners with 6 Pu. Through its 6 Cl, Pu shares corners with 6 Ca. That count leaves out Cs.", "The lowest calculated mixture of competing phases rests on the fitted energy of Pu, with which that metal's compounds can be off by 1 eV for each of its atoms. Alloys and other metal-rich compounds of Pu are left out in r²SCAN+U, and one of them might lower the mixture.", "The magnetic order is undecided, since the lowest states are too close to rank with confidence. The spins lie 7.8 Å or more apart and hardly couple, so they would be paramagnetic at all but the lowest temperatures.", "The gap depends on the order: in r²SCAN+U and on the same k-points, another state, with opposed spins and no net moment, has a gap that is 0.06 eV wider.", "An order of the f orbitals strains the crystal by up to 0.3% and shifts atoms by up to 0.02 Å, which is averaged out in the structure that is given.", "Occupations of the f shells' natural orbitals, out of 1 for each spin, with U = 1 eV on Pu: Pu, majority 1.00, 0.99 × 3, 0.98 × 2, 0.02 and minority 0.02 × 3, 0.01 × 3, 0.00. These 5f orbitals are found without spin–orbit coupling, which would mix them, so the real states are combinations of them.", "The electrons with a U may settle in several states, and this is the lowest that a search found in this cell. The orbitals with a U have less symmetry than the starting structure, and the atoms were free to follow.", "The band gap is direct, at Γ. Both edges of the gap belong to the majority spin."]}, "run_times": {"relaxation_and_ground_state": ["The learned potential PET-OMat, first guess at the structure, which DFT may not use (10 atoms): 7 s on 4 vCPUs (AMD EPYC).", "r²SCAN+U single point, 9 runs (spin-polarised): from 8 s (10 atoms, 16 k-points, light settings) to 41 s (10 atoms, 128 k-points) on 4 vCPUs, summing to 2.6 min.", "r²SCAN+U single point, 2 runs (20 atoms, 32 k-points, spin-polarised, light settings): 20 to 56 s each on 16 vCPUs (Intel Xeon).", "r²SCAN+U search for the lowest filling of the orbitals, 3 runs (10 atoms, 2×2×2 k-mesh, spin-polarised, light settings): 8 to 97 s each on 4 vCPUs, summing to 2.0 min.", "r²SCAN+U relaxation (10 atoms, 4×4×4 k-mesh, spin-polarised, 6 steps): 3.0 min on 4 vCPUs (Intel Xeon).", "r²SCAN+U relaxation, 5 runs (spin-polarised): from 37 s (10 atoms, 128 k-points, 2 steps) to 65 s (20 atoms, 64 k-points, 2 steps) on 16 vCPUs, summing to 4.2 min.", "r²SCAN+U single point with band energies (10 atoms, 128 k-points, bands at 60 k-points, spin-polarised): 12 s on 16 vCPUs (AMD EPYC).", "r²SCAN+U single point with band energies, 2 runs (10 atoms, spin-polarised): 42 s (128 k-points, bands at 4 k-points) and 67 s (50 k-points, bands at 9 k-points) on 4 vCPUs (Intel Xeon).", "r²SCAN+U+SOC single point with band energies, 2 runs (10 atoms, 50 k-points): 78 s (bands at 9 k-points) and 3.3 min (with a search for the band edges over many further k-points) on 16 vCPUs (AMD EPYC).", "Together these used 3.4 vCPU-hours."]}}